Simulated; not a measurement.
{"defect": "Si in place of Al", "place": "9.3 Å from the electrode's outer plane at interface 2, in the amorphous Al₂O₃", "stack": "amorphous Al₂O₃ between Mo(110) electrodes with 6.2 more O per nm²", "series": ["Si in place of the oxide's cation, in a stack of amorphous Al₂O₃ between Mo(110) electrodes with 6.2 more O per nm², by its depth", "Impurities in place of the oxide's cation in the middle of the oxide, in a stack of amorphous Al₂O₃ between Mo(110) electrodes with 6.2 more O per nm², by the element", "Si in place of the oxide's cation in the middle of the oxide, for amorphous Al₂O₃ between electrodes, by the electrode"], "model": "The clean cell has 259 atoms and an area of 112 Å², with sides of 10.3 and 10.9 Å. It repeats the electrode and the oxide with no vacuum, so it's a shorted capacitor with two interfaces, whose outer planes of metal are 19.3 Å apart. The electrode is 5 atomic planes of bcc Mo(110). It has r²SCAN's lattice. The oxide has 7 O atoms beyond its formula for each interface. So thin a glass lies partly in layers along the electrodes. The learned potential PET-MAD melted the oxide and cooled it over 19 ps to its bulk's density, with springs that kept the electrode whole and the layers from mixing. r²SCAN took one of 3 such stacks, in which less space charge was frozen than in the lowest, tried 14 local disturbances on it (none of the last round lowered it by over 0.06 eV), and relaxed its atoms and period. It is one model, and a real interface has many structures. A barrier comes from a straight line through the oxide's inner potentials, extended towards the metal, though in a glass they can bend. ", "method": "Plane-wave PAW DFT, with waves that fade out about a cutoff of 510 eV and end at 561, a shifted 2×2×1 k-mesh and 0.2 eV of Gaussian smearing, extrapolated to none. The meta-GGA r²SCAN and the screened hybrid HSE06 each relaxed all the atoms, and the meta-GGA LAK is a single point on r²SCAN's structures. Each functional's last run had a search for lower electronic states, and a free spin unless a note says otherwise. A hybrid gives the oxide the widest gap of these, and is the least suited to the metal. The learned potential PET-MAD relaxed 15 starts at this site. r²SCAN relaxed 3 of the resulting forms, and then the lowest with its ions moved as for a higher and a lower charge. HSE06 began from r²SCAN's lowest, from any near rival of another charge, and with those moves if a level lay near the Fermi level. Before r²SCAN's lowest form was chosen, another learned potential relaxed 64 distortions of the best so far, which gave no new form to try. The lattice is the clean stack's. Every formation energy includes r²SCAN's step to a 4×4×1 mesh, which is +0.00 eV. The oxide's band edges are its bulk's in the same functional, lined up by the potential at its inner atoms. A glass's lie in the tails of its bands. The cell is neutral, so any charge on the defect comes from the electrodes, whose Fermi level sets it. Every value is for this cell's 8.9 × 10¹³ defects per cm², with no correction to a lone defect. Inside the oxide that density favours smaller charges, lowers a positive defect's levels and raises a negative one's. No value has vibrations or temperature.", "known_errors": "Against 10 measured barriers for electrons, in stacks with stoichiometric interfaces, HSE06 was 1.34 eV off on average (42% of their size), mostly too low. That failed our check, as it did no better between like cases than predicting no change. Against 8 measured barriers for electrons, in stacks with oxidised interfaces, HSE06 was 0.80 eV off on average (25% of their size), mostly too low. That failed our check, as it did no better between like cases than predicting no change. A defect's shift of the barrier had the measured sign in 9 of 9 cases in HSE06, as a median over sites, though 7 of those medians were under 0.1 eV. No formation energy or size of a shift was checked. Where this model's barriers differ from a real gate's, a defect inside the oxide can take another charge there, and its energy differs by about its charge times that. In r²SCAN, doubling the cell's area (at one k-point) lowered the formation energies of charged defects inside the oxide by 0.07 to 0.21 eV in HfO₂ (four cases, averaging 3.5% of their mean size) and by 0.4 to 0.5 eV in SiO₂ (three, 23%). It moved two in amorphous Al₂O₃ by −0.1 and +0.7 eV, the second of which had rebuilt the small cell's glass, and two at an interface by up to 0.06 eV. A harder search, from other random starts, agreed within 0.02 eV in 22 of 23 sampled cases, and lowered one O vacancy in a glass by 1.4 eV (23%). Both used only PET-MAD. Further starts from another learned potential lowered 5 of 50 cases by over 0.1 eV, by a median of 0.4 eV (19%) and up to 4.8, and the method says whether this case had those. No search annealed, so a lower form can still be missed, above all in a glass.", "notes": ["By a continuum model that is good to about a factor of two, with a charge of +1 its periodic copies raise the formation energy by roughly 0.1 eV, against a lone defect's between the same electrodes."], "conventions": "A formation energy exchanges atoms with Si and fcc Al. A solid element has its r²SCAN structure and no spin, and a hybrid's energy for a metal is a doubtful zero. Edges and peaks count from the Fermi level, and the near atoms' places from the defect, with z rising through the oxide from interface 1 to 2. The barrier runs from the Fermi level to the oxide's conduction edge, and HSE06's is for its own relaxed stack. The bands' shift fades towards a far electrode because the two are shorted. A peak is one in the density of Kohn–Sham states on the oxide's atoms near the defect, between −5 and +2.8 eV, and isn't a charge transition level. An orbital of both spins that lay wholly on those atoms would count as two states. The defect's charge state counts from the clean site, and is inferred from the count of electrons, the spin and the electrode's gain of Bader electrons, where those agree. Other charge states are given if they were found within 0.7 eV in r²SCAN, or 0.35 in HSE06. The electrode's gain is a tenth to four fifths of the charge, since the oxide's polarisation offsets part of it, and its outer layer can take part.", "the_site_in_the_clean_stack_in_r²SCAN": [{"atom": "Al119", "bonds_angstrom": ["O 1.71", "O 1.77", "O 1.77", "O 1.79"], "bader_charge": 2.57}], "formation_energy_eV": {"HSE06": 1.68, "LAK": 1.96, "r²SCAN": 1.81}, "inferred_charge_state": {"HSE06": "+1", "LAK": "+1", "r²SCAN": "+1"}, "electron_barrier_of_the_clean_interface_eV": {"HSE06": 1.6, "LAK": 1.44, "r²SCAN": 1.4}, "agreement_of_the_functionals": {"formation_energy": "the same sign in all, with a spread of 0.28 eV, or 15% of its mean size"}, "relaxed_structure": {"HSE06": {"bonds_angstrom": {"Si260": {"O208": 1.6, "O137": 1.63, "O219": 1.65, "O82": 1.65}}, "largest_move_of_a_host_atom_angstrom": {"within 5 Å": 0.21, "beyond": 0.22}, "near_atoms_angstrom": {"Si260": [0.0, 0.0, 0.0], "O208": [0.86, 0.88, 1.02], "O137": [0.93, -1.29, -0.37], "O219": [-0.69, 0.83, -1.25], "O82": [-1.0, -0.93, 0.93], "Al148": [0.11, -2.27, 1.35], "O139": [2.0, 0.69, -1.85], "Al132": [2.5, -0.78, -1.03], "Al228": [2.3, -0.06, 1.91], "Al207": [-2.47, 1.25, -1.17], "O206": [-3.07, -0.15, -0.26], "O154": [1.5, -1.67, 2.25], "Al204": [0.56, 1.0, -2.99], "Al186": [-2.74, -0.77, 1.53], "O117": [3.33, -0.09, 0.4], "Al170": [1.23, 2.39, 2.15], "O151": [0.45, -0.84, -3.33]}}, "r²SCAN": {"bonds_angstrom": {"Si260": {"O208": 1.6, "O137": 1.64, "O219": 1.65, "O82": 1.65}}, "new_bonds_between_host_atoms_angstrom": {"Al186–O212": 2.11}, "largest_move_of_a_host_atom_angstrom": {"within 5 Å": 0.2, "beyond": 0.13}}}, "electrons": {"HSE06": {"oxide_edges_nearest_the_defect_in_the_clean_stack_eV": {"valence": -3.8, "conduction": 1.64}, "those_edges_as_the_layer_of_defects_shifts_them_eV": {"valence": -4.39, "conduction": 1.05}, "peaks_that_it_adds_in_that_gap": "none found", "bader_electrons_gained_by_the_electrode": 0.47, "bader_charges": {"Si260": 3.3, "O208": -1.7, "O137": -1.7, "O219": -1.7, "O82": -1.72}, "their_changes_from_the_clean_stack": {"O208": 0.01, "O137": 0.02, "O219": 0.02, "O82": 0.01}, "spin_on_the_near_atoms_muB": 0.0, "shift_of_the_oxide's_bands_eV_by_distance_from_that_interface": {"4 Å": -0.25, "6 Å": -0.51, "10 Å": -0.58, "13 Å": -0.45, "16 Å": -0.2}}, "LAK": {"oxide_edges_nearest_the_defect_in_the_clean_stack_eV": {"valence": -3.01, "conduction": 1.47}, "those_edges_as_the_layer_of_defects_shifts_them_eV": {"valence": -3.62, "conduction": 0.86}, "peaks_that_it_adds_in_that_gap": "none found", "bader_electrons_gained_by_the_electrode": 0.47, "bader_charges": {"Si260": 3.35, "O208": -1.72, "O137": -1.72, "O219": -1.72, "O82": -1.73}, "their_changes_from_the_clean_stack": {"O208": 0.0, "O137": 0.01, "O219": 0.01, "O82": 0.0}, "spin_on_the_near_atoms_muB": 0.0, "shift_of_the_oxide's_bands_eV_by_distance_from_that_interface": {"4 Å": -0.29, "6 Å": -0.54, "10 Å": -0.6, "13 Å": -0.46, "16 Å": -0.2}}, "r²SCAN": {"oxide_edges_nearest_the_defect_in_the_clean_stack_eV": {"valence": -2.95, "conduction": 1.43}, "those_edges_as_the_layer_of_defects_shifts_them_eV": {"valence": -3.55, "conduction": 0.83}, "peaks_that_it_adds_in_that_gap": "none found", "bader_electrons_gained_by_the_electrode": 0.46, "bader_charges": {"Si260": 3.32, "O208": -1.71, "O137": -1.71, "O219": -1.71, "O82": -1.72}, "their_changes_from_the_clean_stack": {"O208": 0.01, "O137": 0.01, "O219": 0.02, "O82": 0.0}, "spin_on_the_near_atoms_muB": 0.0, "shift_of_the_oxide's_bands_eV_by_distance_from_that_interface": {"4 Å": -0.29, "6 Å": -0.53, "10 Å": -0.59, "13 Å": -0.45, "16 Å": -0.2}}}, "run_times": ["search of the defect's forms with the learned potential PET-MAD (259 atoms): 220 s on 16 vCPUs (AMD EPYC).", "relaxation with r²SCAN, 6 runs (259 atoms): 69 to 935 s each on 16 vCPUs (AMD EPYC, AMD EPYC 9755).", "single point with r²SCAN, 4 runs (259 atoms): 315 to 1,025 s each on 16 vCPUs (AMD EPYC, Intel Xeon).", "relaxations with a learned potential, and not DFT (259 atoms): 11 s on one shared H100.", "single point with HSE06 (259 atoms): 155 s on one H200.", "relaxation with HSE06 (259 atoms): 38 s on one H100.", "single point with HSE06, 2 runs (259 atoms): 148 to 175 s each on one H100.", "relaxation with HSE06 (259 atoms): 1,949 s on 32 vCPUs (Intel Xeon).", "run in the DFT code that needed a larger machine (259 atoms): 3,645 s on 32 vCPUs (AMD EPYC).", "single point with LAK, 2 runs (259 atoms): 894 to 1,200 s each on 16 vCPUs (AMD EPYC)."]}